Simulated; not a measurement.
{"formula": "Sr3Sn2N2", "space_group": "I4/mmm", "property": "Mössbauer parameters", "of": {"nucleus": "119Sn"}, "method": {"name": "r²SCAN", "program": "dft", "known_error": "In our tests its isomer shifts missed 27 measured ones by 0.12 mm/s on average, and its splittings were typically a quarter off, and too large for tin(II)."}, "notes": ["The parameters are for atoms at rest. Velocities are for the γ ray of 23.87 keV. The splitting has the sign of eQVzz, for the excited level's tabulated quadrupole moment Q of −132 mb (Stone, IAEA, INDC(NDS)-0833, 2021).", "The isomer shift is against CaSnO₃ or SnO₂, from the density at the nucleus by a straight line that is fitted to the measured shifts of 27 sites. How well it ranks similar crystals hasn't been tested.", "Spin–orbit coupling is left out, which can move the gradients at and beside Sn. In our tests it moved some heavy elements' by next to nothing, and Bi's in Bi₂Se₃ by over half."], "values": {"sites": {"Sn": {"isomer_shift_mm_per_s": 2.02, "quadrupole_splitting_mm_per_s": 1.53, "Vzz_1e21_V_per_m2": -18.5, "asymmetry": 0, "Vzz_axis": "along c (towards a neighbouring N)"}}}, "structure": {"cell": {"a": 3.867, "c": 22.239}, "sites": [["Sr", "2a", 0, 0, 0], ["Sr", "4e", 0, 0, 0.1953], ["Sn", "4e", 0, 0, 0.4017], ["N", "4e", 0, 0, 0.3095]], "relaxed_in": "r²SCAN", "starting_structure": "a calculated one, made by putting other elements into a structure from the Materials Project or the Crystallography Open Database and relaxing it with the learned potential PET-OMat"}, "ground_state": {"method": "r²SCAN", "program": "dft", "energy_above_hull_meV_per_atom": 28, "magnetic_order": "none"}, "notes_on_the_results": {"notes": ["By Löwdin's projections, Sn's valence shell holds 1.30 s and 2.50 p electrons, of which the p orbital along the axis of Vzz holds 0.78 electrons, and the two across it 0.86 each on average. These counts move charge from anions to cations, so they compare only between sites with like neighbours, and to about 0.03 electron. In our tests an imbalance of under 0.2 electron followed the gradient poorly. In a few test crystals an s electron was worth about +3.6 mm/s of shift, and a p electron −0.4."]}, "run_times": {"this_property": ["r²SCAN single point with electric field gradients (7 atoms, 2,700 k-points): 10 s on 16 vCPUs (AMD EPYC).", "r²SCAN single point with electric field gradients (7 atoms, 1,152 k-points): 20 s on 4 vCPUs (AMD EPYC).", "r²SCAN single point (7 atoms, 675 k-points): 12 s on 4 vCPUs (AMD EPYC).", "Together these used 4.8 vCPU-minutes."]}}